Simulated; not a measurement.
{"material": "WGe₂ on H-terminated diamond(110)", "family": "contacts to diamond", "design": {"semiconductor": "diamond", "face": "(110)", "contact": "WGe2", "termination": "H"}, "name": "WGe₂ on H-terminated diamond(110)", "semiconductor": "diamond", "semiconductor_face": "(110)", "contact": "WGe2", "contact_structure": "MoSi₂ type", "contact_space_group": "I4/mmm", "spin": "none, so any magnetic order is left out", "terminating_element": "H", "segregated_element": null, "method": "Periodic cells of alternating semiconductor and contact, each with two interfaces and its own orientation of the contact, which takes the strain. The learned potential PET-MAD chose each cell's endings and arrangement. Our DFT code then relaxed all but the semiconductor's middle in r²SCAN (PAW, 480 eV). A barrier joins r²SCAN's Fermi level to the bulk's HSE06 band edges through the electrostatic potential in that middle, with spin–orbit coupling in the valence edge. It and the interface energy are means of the cell's two interfaces. The interface energy is against the bulk semiconductor and the strained contact, whose strain energy is the learned potential's, at the chemical potentials given, which are in the middle of any range that is left free, and against the pure element for any added atoms. That with no reservoir has each cell at the potentials that favour it least, of those that the two crystals allow. A relaxation has settled once its forces are under 0.12 eV/Å and the next step promises under 0.03 eV, or once they are under 0.35 eV/Å and two steps have gained under 0.03 eV.", "check_against_measurements": {"summary": "This method failed its comparison with measurements on such contacts. Against published hole barriers of 38 contacts on bare or terminated diamond, it was 0.62 eV off (root mean square), and 0.31 eV too high on average. The difference between two contacts or terminations was 0.66 eV off, which ties with the 0.67 eV of predicting none. Compounds and interface energies are unchecked. That comparison came before terminated faces were made to keep their order, and a rerun of most of those cases was no better. The calculated gap is 5.30 eV, against a measured 5.47 (as quoted by Baumann and Nemanich, Journal of Applied Physics 83, 2072, 1998). So these values are this method's, and aren't known to be a real contact's.", "properties": {}}, "notes": ["with one cell, the barrier is that of the arrangement found, and another search could give a different one", "every interface is clean and at 0 K; the search lets the outer 3 to 4 Å of each crystal mix, which for a reactive metal can take up most or all of the contact, as that may be only 11 Å thick", "the search is short and can miss the lowest arrangement, and the barriers have no image lowering or band bending", "the k-mesh is shifted to leave out the zone's centre, so states at a band's very edge aren't sampled; a negative barrier means that the Fermi level lies in the band, and its size is rough", "VASP supplied the band edges' small steps from the k-mesh to the true extrema, and the spin–orbit shift", "each face has one terminating atom for each of its outer atoms, and the search favoured arrangements that keep that layer on it under the contact"], "caution": "Some of these results are doubtful; see the notes after them.", "electron_barrier_eV": 4.93, "hole_barrier_eV": 0.37, "hse06_band_gap_eV": 5.3, "interface_energy_J_per_m2": 0.42, "interface_energy_with_no_reservoir_J_per_m2": 0.42, "values_are": "means over the cells", "cells_without_a_result": 0, "barrier_standard_error_eV": 0.14, "barrier_standard_error_is": "from the 0.14 eV by which such a contact's cells usually scatter", "chemical_potentials_against_the_elements_eV": {"C": 0.0, "W": 0.13, "Ge": 0.13}, "cells": [{"contact_face": "(001)", "contact_strains_percent": [1.7, -4.2], "area_angstrom2": 53.8, "formula": "C156H24Ge36W15", "electron_barrier_eV": 4.93, "hole_barrier_eV": 0.37, "interface_energy_J_per_m2": 0.42, "rough_electron_barriers_at_the_semiconductors_upper_and_lower_faces_from_the_field_in_its_middle_eV": [4.84, 5.01], "k_mesh": [4, 4, 1], "largest_force_eV_per_angstrom": 0.279, "relaxation_settled": true, "thickest_mixed_layer_angstrom": 0.0, "contact_atoms": 51, "contact_atoms_over_3.6_angstrom_from_the_semiconductors": 51, "structure_from_the_learned_potential": {"lattice_angstrom": [[0.0, 7.121, 0.0], [-7.553, 0.0, 0.0], [-3.483, -3.216, 36.491]], "species": ["W", "W", "W", "W", "W", "Ge", "Ge", "Ge", "Ge", "Ge", "Ge", "Ge", "Ge", "H", "H", "H", "H", "H", "H", "H", "H", "H", "H", "H", "H", "C", "C", "C", "C", "C", "C", "C", "C", "C", "C", "C", "C", "C", "C", "C", "C", "C", "C", "C", "C", "C", "C", "C", "C", "C", "C", "C", "C", "C", "C", "C", "C", "C", "C", "C", "C", "C", "C", "C", "C", "C", "C", "C", "C", "C", "C", "C", "C", "C", "C", "C", "C", "C", "C", "C", "C", "C", "C", "C", "C", "C", "C", "C", "C", "C", "C", "C", "C", "C", "C", "C", "C", "C", "C", "C", "C", "C", "C", "C", "C", "C", "C", "C", "C", "C", "C", "C", "C", "C", "C", "C", "C", "C", "C", "C", "C", "C", "C", "C", "C", "C", "C", "C", "C", "C", "C", "C", "C", "C", "C", "C", "C", "C", "C", "C", "C", "C", "C", "C", "C", "C", "C", "C", "C", "C", "C", "C", "C", "C", "C", "C", "C", "C", "C", "C", "C", "C", "C", "C", "C", "C", "C", "C", "C", "C", "C", "C", "C", "C", "C", "C", "C", "C", "C", "C", "C", "H", "H", "H", "H", "H", "H", "H", "H", "H", "H", "H", "H", "Ge", "Ge", "Ge", "Ge", "Ge", "Ge", "Ge", "Ge", "W", "W", "W", "W", "W", "Ge", "Ge", "Ge", "Ge", "Ge", "Ge", "Ge", "Ge", "Ge", "Ge", "W", "W", "W", "W", "W", "Ge", "Ge", "Ge", "Ge", "Ge", "Ge", "Ge", "Ge", "Ge", "Ge"], "cartesian_positions_angstrom": [[-2.193, 5.315, -13.515], [-6.724, 6.733, -13.53], [-3.699, 1.028, -13.517], [-0.669, 2.455, -13.503], [-5.219, 3.888, -13.507], [-5.969, 1.761, -12.07], [0.088, 4.577, -12.074], [-2.945, 3.183, -12.03], [-1.453, 0.365, -12.047], [-4.442, 5.994, -12.038], [-1.967, 5.267, -10.668], [-6.716, 6.714, -10.694], [-3.875, 1.133, -10.672], [-5.038, 6.809, -7.814], [-6.295, 1.206, -7.818], [-5.028, 3.242, -7.818], [-6.299, 4.77, -7.811], [-1.26, 4.775, -7.814], [-0.0, 6.804, -7.811], [-2.518, 3.25, -7.81], [-2.516, 6.812, -7.819], [-3.77, 1.209, -7.811], [-1.268, 1.196, -7.806], [-3.775, 4.771, -7.812], [-7.565, 3.262, -7.81], [-5.04, 6.216, -6.895], [-6.297, 1.798, -6.9], [-5.037, 2.654, -6.898], [-2.521, 2.652, -6.894], [-6.296, 5.361, -6.893], [-1.257, 5.362, -6.893], [-1.262, 1.802, -6.896], [-7.553, 6.215, -6.89], [-2.516, 6.22, -6.9], [-3.778, 1.799, -6.893], [-3.778, 5.364, -6.896], [-7.556, 2.659, -6.9], [-5.038, 0.004, -5.664], [-3.779, 4.45, -5.666], [-5.039, 3.564, -5.667], [-6.297, 0.889, -5.668], [-7.553, 3.565, -5.664], [-2.514, 0.005, -5.666], [-6.296, 4.451, -5.667], [-2.518, 3.566, -5.668], [-1.259, 4.45, -5.665], [-1.256, 0.89, -5.666], [-7.554, 0.002, -5.662], [-3.778, 0.886, -5.668], [-7.553, 2.674, -4.405], [-6.296, 1.78, -4.406], [-5.038, 6.232, -4.406], [-2.518, 6.233, -4.406], [-3.778, 5.341, -4.406], [-5.036, 2.673, -4.408], [-6.296, 5.34, -4.405], [-2.515, 2.673, -4.408], [-1.257, 1.783, -4.407], [-1.26, 5.34, -4.406], [-3.775, 1.782, -4.41], [-7.556, 6.231, -4.405], [0.0, 0.0, -3.147], [-1.259, 4.451, -3.147], [0.0, 3.561, -3.147], [-1.259, 0.89, -3.147], [-5.036, 0.0, -3.147], [-6.294, 4.451, -3.147], [-5.036, 3.561, -3.147], [-6.294, 0.89, -3.147], [-2.518, 0.0, -3.147], [-3.777, 4.451, -3.147], [-2.518, 3.561, -3.147], [-3.777, 0.89, -3.147], [-6.294, 1.78, -1.888], [0.0, 6.231, -1.888], [-6.294, 5.341, -1.888], [0.0, 2.67, -1.888], [-3.777, 1.78, -1.888], [-5.036, 6.231, -1.888], [-3.777, 5.341, -1.888], [-5.036, 2.67, -1.888], [-1.259, 1.78, -1.888], [-2.518, 6.231, -1.888], [-1.259, 5.341, -1.888], [-2.518, 2.67, -1.888], [-5.036, 3.561, -0.629], [-6.294, 0.89, -0.629], [-5.036, 0.0, -0.629], [-6.294, 4.451, -0.629], [-2.518, 3.561, -0.629], [-3.777, 0.89, -0.629], [-2.518, 0.0, -0.629], [-3.777, 4.451, -0.629], [0.0, 3.561, -0.629], [-1.259, 0.89, -0.629], [0.0, 0.0, -0.629], [-1.259, 4.451, -0.629], [-3.777, 5.341, 0.629], [-5.036, 2.67, 0.629], [-3.777, 1.78, 0.629], [-5.036, 6.231, 0.629], [-1.259, 5.341, 0.629], [-2.518, 2.67, 0.629], [-1.259, 1.78, 0.629], [-2.518, 6.231, 0.629], [-6.294, 5.341, 0.629], [-7.553, 2.67, 0.629], [-6.294, 1.78, 0.629], [-7.553, 6.231, 0.629], [-2.518, 0.0, 1.888], [-3.777, 4.451, 1.888], [-2.518, 3.561, 1.888], [-3.777, 0.89, 1.888], [0.0, 0.0, 1.888], [-1.259, 4.451, 1.888], [0.0, 3.561, 1.888], [-1.259, 0.89, 1.888], [-5.036, 0.0, 1.888], [-6.294, 4.451, 1.888], [-5.036, 3.561, 1.888], [-6.294, 0.89, 1.888], [-1.259, 1.78, 3.147], [-2.518, 6.231, 3.147], [-1.259, 5.341, 3.147], [-2.518, 2.67, 3.147], [-6.294, 1.78, 3.147], [-7.553, 6.231, 3.147], [-6.294, 5.341, 3.147], [-7.553, 2.67, 3.147], [-3.777, 1.78, 3.147], [-5.036, 6.231, 3.147], [-3.777, 5.341, 3.147], [-5.036, 2.67, 3.147], [-5.031, 0.002, 4.406], [-1.258, 0.892, 4.405], [-2.515, 0.002, 4.403], [-7.552, 0.004, 4.405], [-5.03, 3.562, 4.406], [-3.772, 4.454, 4.407], [-6.29, 4.453, 4.405], [-2.514, 3.561, 4.406], [-3.774, 0.89, 4.404], [-1.255, 4.453, 4.408], [0.004, 3.562, 4.408], [-6.291, 0.889, 4.404], [-1.253, 1.779, 5.663], [-7.549, 6.234, 5.662], [-6.292, 5.341, 5.665], [0.006, 2.668, 5.662], [-5.033, 6.232, 5.661], [-2.515, 6.234, 5.661], [-5.03, 2.668, 5.66], [-3.773, 5.344, 5.661], [-6.29, 1.779, 5.661], [-3.771, 1.779, 5.661], [-1.256, 5.344, 5.663], [-2.513, 2.668, 5.661], [-5.03, 3.561, 6.918], [-6.29, 4.444, 6.918], [-7.542, 0.002, 6.922], [-1.25, 0.886, 6.921], [-3.767, 0.888, 6.918], [-3.77, 4.446, 6.915], [-5.026, 0.002, 6.92], [-2.512, 3.561, 6.916], [-2.51, 0.002, 6.92], [0.003, 3.562, 6.918], [-6.284, 0.887, 6.917], [-1.254, 4.446, 6.916], [-5.027, 6.211, 8.146], [-2.51, 2.654, 8.147], [-2.51, 6.209, 8.145], [-6.285, 5.359, 8.144], [-1.25, 1.799, 8.148], [-3.767, 1.802, 8.145], [-7.545, 6.214, 8.15], [-3.77, 5.357, 8.144], [-5.026, 2.652, 8.146], [-6.284, 1.798, 8.148], [-7.544, 2.652, 8.148], [-1.251, 5.358, 8.145], [-5.03, 3.249, 9.061], [-2.511, 6.809, 9.058], [-1.244, 1.2, 9.061], [-7.54, 6.806, 9.068], [-5.022, 6.804, 9.063], [-2.511, 3.246, 9.066], [-6.281, 4.769, 9.065], [-3.754, 1.209, 9.063], [-3.773, 4.754, 9.056], [-6.283, 1.189, 9.055], [-7.544, 3.255, 9.061], [-1.254, 4.766, 9.064], [-4.374, 6.404, 11.995], [-2.48, 3.438, 11.993], [-7.152, 4.949, 12.011], [-1.904, 5.685, 13.356], [-4.899, 4.192, 13.371], [-3.409, 1.374, 13.338], [-0.384, 2.793, 13.377], [-6.442, 7.104, 13.385], [-1.13, 0.664, 14.822], [-5.678, 2.097, 14.822], [-4.158, 6.358, 14.832], [-2.655, 3.526, 14.833], [-7.183, 4.941, 14.842], [-4.92, 4.234, 16.106], [-3.405, 1.38, 16.087], [-1.892, 5.648, 16.1], [-0.395, 2.808, 16.106], [-6.415, 7.07, 16.11], [-7.184, 4.94, 17.56], [-5.668, 2.092, 17.544], [-4.158, 6.366, 17.562], [-2.652, 3.516, 17.558], [-1.142, 0.666, 17.546], [-1.896, 5.658, 18.908], [-0.387, 2.801, 18.901], [-6.428, 7.08, 18.906], [-4.918, 4.229, 18.905], [-3.408, 1.378, 18.904], [-7.181, 4.94, 20.252], [-5.675, 2.092, 20.248], [-4.165, 6.362, 20.265], [-2.65, 3.516, 20.248], [-1.137, 0.669, 20.261], [-1.886, 5.649, 21.699], [-0.389, 2.808, 21.708], [-6.427, 7.076, 21.719], [-4.914, 4.221, 21.706], [-3.419, 1.384, 21.696]]}, "structure_relaxed_in_r2scan": {"lattice_angstrom": [[0.0, 7.121, 0.0], [-7.553, 0.0, 0.0], [-3.493, -3.232, 36.56]], "species": ["W", "W", "W", "W", "W", "Ge", "Ge", "Ge", "Ge", "Ge", "Ge", "Ge", "Ge", "H", "H", "H", "H", "H", "H", "H", "H", "H", "H", "H", "H", "C", "C", "C", "C", "C", "C", "C", "C", "C", "C", "C", "C", "C", "C", "C", "C", "C", "C", "C", "C", "C", "C", "C", "C", "C", "C", "C", "C", "C", "C", "C", "C", "C", "C", "C", "C", "C", "C", "C", "C", "C", "C", "C", "C", "C", "C", "C", "C", "C", "C", "C", "C", "C", "C", "C", "C", "C", "C", "C", "C", "C", "C", "C", "C", "C", "C", "C", "C", "C", "C", "C", "C", "C", "C", "C", "C", "C", "C", "C", "C", "C", "C", "C", "C", "C", "C", "C", "C", "C", "C", "C", "C", "C", "C", "C", "C", "C", "C", "C", "C", "C", "C", "C", "C", "C", "C", "C", "C", "C", "C", "C", "C", "C", "C", "C", "C", "C", "C", "C", "C", "C", "C", "C", "C", "C", "C", "C", "C", "C", "C", "C", "C", "C", "C", "C", "C", "C", "C", "C", "C", "C", "C", "C", "C", "C", "C", "C", "C", "C", "C", "C", "C", "C", "C", "C", "C", "H", "H", "H", "H", "H", "H", "H", "H", "H", "H", "H", "H", "Ge", "Ge", "Ge", "Ge", "Ge", "Ge", "Ge", "Ge", "W", "W", "W", "W", "W", "Ge", "Ge", "Ge", "Ge", "Ge", "Ge", "Ge", "Ge", "Ge", "Ge", "W", "W", "W", "W", "W", "Ge", "Ge", "Ge", "Ge", "Ge", "Ge", "Ge", "Ge", "Ge", "Ge"], "cartesian_positions_angstrom": [[-2.169, 5.332, -13.498], [-6.704, 6.742, -13.484], [-3.688, 1.031, -13.5], [-0.641, 2.477, -13.561], [-5.24, 3.898, -13.557], [-5.871, 1.788, -12.095], [0.01, 4.584, -12.091], [-2.949, 3.188, -12.105], [-1.431, 0.382, -12.091], [-4.441, 5.998, -12.09], [-2.162, 5.236, -10.73], [-6.768, 6.727, -10.764], [-3.727, 1.152, -10.724], [-5.037, 6.809, -7.816], [-6.291, 1.192, -7.812], [-5.026, 3.242, -7.813], [-6.295, 4.769, -7.812], [-1.257, 4.772, -7.812], [0.001, 6.803, -7.82], [-2.523, 3.246, -7.821], [-2.519, 6.804, -7.813], [-3.777, 1.194, -7.805], [-1.26, 1.186, -7.815], [-3.781, 4.758, -7.814], [-7.553, 3.235, -7.812], [-5.031, 6.214, -6.9], [-6.292, 1.793, -6.9], [-5.032, 2.646, -6.899], [-2.518, 2.652, -6.904], [-6.294, 5.363, -6.897], [-1.26, 5.358, -6.892], [-1.262, 1.791, -6.905], [-7.557, 6.214, -6.901], [-2.519, 6.211, -6.897], [-3.774, 1.795, -6.895], [-3.776, 5.354, -6.9], [-7.554, 2.642, -6.897], [-5.034, 0.002, -5.667], [-3.777, 4.45, -5.667], [-5.034, 3.565, -5.673], [-6.291, 0.883, -5.668], [-7.554, 3.563, -5.673], [-2.52, -0.002, -5.666], [-6.294, 4.447, -5.666], [-2.52, 3.566, -5.675], [-1.259, 4.446, -5.662], [-1.262, 0.88, -5.673], [-7.551, 0.004, -5.67], [-3.775, 0.883, -5.668], [-7.552, 2.674, -4.409], [-6.293, 1.779, -4.409], [-5.033, 6.231, -4.406], [-2.519, 6.229, -4.405], [-3.777, 5.338, -4.405], [-5.034, 2.674, -4.41], [-6.294, 5.343, -4.406], [-2.518, 2.675, -4.412], [-1.259, 1.778, -4.412], [-1.261, 5.339, -4.404], [-3.776, 1.778, -4.409], [-7.556, 6.232, -4.409], [0.0, 0.0, -3.147], [-1.259, 4.451, -3.147], [0.0, 3.561, -3.147], [-1.259, 0.89, -3.147], [-5.036, 0.0, -3.147], [-6.294, 4.451, -3.147], [-5.036, 3.561, -3.147], [-6.294, 0.89, -3.147], [-2.518, 0.0, -3.147], [-3.777, 4.451, -3.147], [-2.518, 3.561, -3.147], [-3.777, 0.89, -3.147], [-6.294, 1.78, -1.888], [0.0, 6.231, -1.888], [-6.294, 5.341, -1.888], [0.0, 2.67, -1.888], [-3.777, 1.78, -1.888], [-5.036, 6.231, -1.888], [-3.777, 5.341, -1.888], [-5.036, 2.67, -1.888], [-1.259, 1.78, -1.888], [-2.518, 6.231, -1.888], [-1.259, 5.341, -1.888], [-2.518, 2.67, -1.888], [-5.036, 3.561, -0.629], [-6.294, 0.89, -0.629], [-5.036, 0.0, -0.629], [-6.294, 4.451, -0.629], [-2.518, 3.561, -0.629], [-3.777, 0.89, -0.629], [-2.518, 0.0, -0.629], [-3.777, 4.451, -0.629], [0.0, 3.561, -0.629], [-1.259, 0.89, -0.629], [0.0, 0.0, -0.629], [-1.259, 4.451, -0.629], [-3.777, 5.341, 0.629], [-5.036, 2.67, 0.629], [-3.777, 1.78, 0.629], [-5.036, 6.231, 0.629], [-1.259, 5.341, 0.629], [-2.518, 2.67, 0.629], [-1.259, 1.78, 0.629], [-2.518, 6.231, 0.629], [-6.294, 5.341, 0.629], [-7.553, 2.67, 0.629], [-6.294, 1.78, 0.629], [-7.553, 6.231, 0.629], [-2.518, 0.0, 1.888], [-3.777, 4.451, 1.888], [-2.518, 3.561, 1.888], [-3.777, 0.89, 1.888], [0.0, 0.0, 1.888], [-1.259, 4.451, 1.888], [0.0, 3.561, 1.888], [-1.259, 0.89, 1.888], [-5.036, 0.0, 1.888], [-6.294, 4.451, 1.888], [-5.036, 3.561, 1.888], [-6.294, 0.89, 1.888], [-1.259, 1.78, 3.147], [-2.518, 6.231, 3.147], [-1.259, 5.341, 3.147], [-2.518, 2.67, 3.147], [-6.294, 1.78, 3.147], [-7.553, 6.231, 3.147], [-6.294, 5.341, 3.147], [-7.553, 2.67, 3.147], [-3.777, 1.78, 3.147], [-5.036, 6.231, 3.147], [-3.777, 5.341, 3.147], [-5.036, 2.67, 3.147], [-5.038, 0.001, 4.404], [-1.26, 0.891, 4.408], [-2.518, -0.001, 4.407], [-7.554, -0.001, 4.409], [-5.03, 3.56, 4.407], [-3.773, 4.452, 4.405], [-6.292, 4.448, 4.409], [-2.516, 3.561, 4.406], [-3.777, 0.89, 4.407], [-1.258, 4.451, 4.407], [0.001, 3.559, 4.408], [-6.296, 0.892, 4.41], [-1.26, 1.782, 5.666], [-7.552, 6.232, 5.669], [-6.291, 5.342, 5.666], [-0.001, 2.672, 5.667], [-5.031, 6.233, 5.663], [-2.515, 6.233, 5.666], [-5.032, 2.672, 5.666], [-3.773, 5.341, 5.663], [-6.293, 1.786, 5.665], [-3.773, 1.782, 5.664], [-1.258, 5.34, 5.667], [-2.516, 2.675, 5.665], [-5.037, 3.567, 6.923], [-6.296, 4.449, 6.926], [-7.553, 0.009, 6.928], [-1.259, 0.891, 6.926], [-3.775, 0.892, 6.927], [-3.782, 4.452, 6.926], [-5.035, 0.008, 6.922], [-2.523, 3.569, 6.925], [-2.516, 0.006, 6.926], [-0.002, 3.567, 6.926], [-6.294, 0.892, 6.926], [-1.262, 4.448, 6.928], [-5.037, 6.218, 8.153], [-2.523, 2.657, 8.154], [-2.515, 6.218, 8.16], [-6.295, 5.364, 8.154], [-1.266, 1.803, 8.157], [-3.781, 1.801, 8.161], [-7.553, 6.215, 8.155], [-3.775, 5.366, 8.156], [-5.041, 2.657, 8.157], [-6.302, 1.808, 8.154], [-7.562, 2.659, 8.159], [-1.257, 5.36, 8.158], [-5.041, 3.256, 9.07], [-2.526, 6.812, 9.076], [-1.273, 1.211, 9.074], [-7.552, 6.806, 9.072], [-5.04, 6.811, 9.069], [-2.521, 3.252, 9.068], [-6.292, 4.776, 9.073], [-3.784, 1.212, 9.081], [-3.774, 4.777, 9.075], [-6.3, 1.212, 9.07], [-7.571, 3.256, 9.073], [-1.254, 4.762, 9.072], [-4.174, 6.438, 11.999], [-2.615, 3.403, 11.986], [-7.092, 4.974, 12.024], [-1.903, 5.685, 13.352], [-4.914, 4.183, 13.359], [-3.395, 1.374, 13.37], [-0.476, 2.78, 13.359], [-6.358, 7.108, 13.349], [-1.105, 0.666, 14.821], [-5.703, 2.087, 14.825], [-4.176, 6.354, 14.763], [-2.658, 3.535, 14.763], [-7.196, 4.946, 14.747], [-4.922, 4.24, 16.1], [-3.415, 1.378, 16.086], [-1.904, 5.648, 16.099], [-0.402, 2.824, 16.094], [-6.416, 7.05, 16.101], [-7.188, 4.937, 17.585], [-5.676, 2.085, 17.556], [-4.156, 6.368, 17.578], [-2.657, 3.512, 17.572], [-1.14, 0.674, 17.555], [-1.896, 5.659, 18.903], [-0.387, 2.795, 18.922], [-6.428, 7.077, 18.918], [-4.918, 4.227, 18.912], [-3.409, 1.377, 18.908], [-7.179, 4.942, 20.253], [-5.681, 2.087, 20.248], [-4.16, 6.369, 20.27], [-2.649, 3.517, 20.24], [-1.144, 0.659, 20.27], [-1.882, 5.629, 21.73], [-0.382, 2.805, 21.725], [-6.423, 7.076, 21.74], [-4.915, 4.214, 21.726], [-3.422, 1.404, 21.724]]}}], "notes_on_the_results": {"notes": ["at hole barriers under 0.59 eV the Fermi level is inside r²SCAN's own valence band, whose holes may hold the barrier up"]}, "run_times": ["structure search with the learned potential PET-MAD (231 atoms): 1,096 s on 16 vCPUs (Intel Xeon).", "r²SCAN relaxation in our DFT code (231 atoms): 577 s on 16 vCPUs (Intel Xeon).", "r²SCAN single point in our DFT code (231 atoms): 609 s on 16 vCPUs (Intel Xeon)."]}